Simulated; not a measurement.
{"formula": "La4CoAu3", "space_group": "P4/mmm", "property": "magnetocrystalline anisotropy and orbital moments", "method": {"name": "r²SCAN with spin–orbit coupling, in the projected form, by second variation, summed by tetrahedra", "program": "dft", "known_error": "On 20 ferromagnetic metals in our tests, given their measured structures and orders, it had the measured easy direction for 16 and the anisotropy constant within a factor of two for 10, but another order can reverse its sign. r²SCAN has no unique form for spins that can tilt. On 60 random magnets with small cells, in the DFT code but with smearing, older PAW data and coarser k-meshes, the spin–orbit part in its multicollinear form, which we trust less, differed from the projected form's by a median of 21%, and had the other sign for 6. In the projected form, second variation came within 10% of self-consistent runs for 56 of the 58 of those that had both."}, "notes": ["With so heavy an element, second variation can be a third off a self-consistent result.", "The anisotropy is for 0 K, and includes the dipolar energy. We haven't tested the orbital moments against measurements.", "An element's sites are numbered as they come in the structure.", "The remaining notes are on the crystal's structure and ground state.", "r²SCAN puts the magnetic metals Cr, Fe and Co too low in energy beside many of their compounds, so one that has been made can seem unstable, most of all where that element is among its competing phases.", "r²SCAN can give a metal moments that are too large, or that the real one lacks, and can choose the wrong order."], "values": {"anisotropy_constant_MJ_per_m3": 0.38, "anisotropy_energy_meV_per_magnetic_atom": 0.5, "easy_axis": "c", "direction_is_clear_of_the_k_point_error": true, "orbital_moments_μB": {"spins along c": {"La1": -0.011, "La2": 0.001, "Co": 0.076}, "spins along a": {"La1": -0.008, "La2": 0.013, "Co": 0.08}}}, "structure": {"cell": {"a": 3.712, "c": 15.046}, "sites": [["La", "2g", 0, 0, 0.1153], ["La", "2g", 0, 0, 0.3724], ["Co", "1c", 0.5, 0.5, 0], ["Au", "1d", 0.5, 0.5, 0.5], ["Au", "2h", 0.5, 0.5, 0.2443]], "relaxed_in": "r²SCAN", "starting_structure": "a guess, made by putting other elements into a known structure and scaling its cell"}, "ground_state": {"method": "r²SCAN", "program": "dft", "energy_above_hull_meV_per_atom": 85, "magnetic_order": "antiferromagnetic"}, "notes_on_the_results": {"notes": ["In the calculated order, spins are parallel out to 14.85 Å, and opposed in all of the Co–Co pairs at 15.05 Å and in none at 15.30 Å. The real crystal's pattern can be another.", "Spin–orbit coupling is added to the collinear state by second variation. In r²SCAN the spin moments within atomic spheres are La1 ±0.16, Co ±1.66 μB.", "The easy axis is c. Spins at right angles to it, along a, cost 0.50 meV per magnetic atom more, so K = 0.383 MJ/m³, to within about 0.060 from the k-points and how they are summed.", "In meV per magnetic atom, the energy along a less that along c is made of +0.365 from spin–orbit coupling in second variation with smearing, +0.139 from removing the smearing and −0.008 from the dipolar fields between the atoms (without a sample's shape). Half the change in each element's spin–orbit energy is La −0.103, Co −0.011, Au +0.453. That splits what two elements cause together equally between them, and would add up to the first part if second order were exact.", "Orbital moments are means over a site's atoms, projected on orthogonalised (Löwdin) atomic orbitals, in second variation, and positive where parallel to the atom's spin.", "The dipolar part is summed over the spin density of the run without spin–orbit coupling. It leaves out each atom's field on itself, taking an atom to be all the points that lie nearest to it.", "In its projected form, r²SCAN sees the spin density only along the direction that is being tested, so a tilt of the spins away from that direction has no exchange field.", "The finest k-mesh has 784 points. The directions' energies are summed on it by tetrahedra, which have no smearing but converge more slowly with the k-mesh. The density, the spin and orbital moments and the elements' shares have a Gaussian smearing of 0.1 eV. The PAW data and the cutoff, of 561 eV, are the defaults of the DFT code."]}, "run_times": {"this_property": ["r²SCAN single point (16 atoms, 98 k-points, spin-polarised): 38 s on 8 vCPUs (Intel Xeon).", "NumPy and SciPy, dipolar sum over the spin density: 12 s on 8 vCPUs (Intel Xeon).", "r²SCAN single point with force-theorem magnetic anisotropy, continued from the converged state, 2 runs (16 atoms, 98 k-points, spin-polarised): 1.8 min and 5.9 min (784-point k-mesh for the non-self-consistent bands) on 8 vCPUs (Intel Xeon).", "Together these used 69 vCPU-minutes."]}}